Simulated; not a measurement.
{"step": "SiH2I2* → SiHI2* + H*", "covered_by": "PF3*, 7 in the cell, or 4.4 a nm²", "face": "MnP-type RhSi(011)", "about": "Part of a network of reactions for the thermal atomic layer deposition of RhSi on itself. The slab was cut from the crystal at rev-vdW-DF2's lattice (a = 5.570, b = 3.107, c = 6.393 Å), and is 7.0 Å thick, with its lowest 50% of atoms held and Si outermost. In rev-vdW-DF2 it had the lowest surface energy of 38 endings of 9 low-index faces that aren't polar, each in its smallest cell, at chemical potentials midway between those of the film's equilibria with its two neighbouring solids. In rev-vdW-DF2's tests of this slab with Cl, CO and an adatom, a finer k-mesh than the energies' moved an energy of adsorption by up to 0.02 eV (1.2%), and more held layers by 0.05 eV (3.8%), where the percentages are of those energies' mean size. The film is taken to be this form of the crystal, though it may grow in another, or be amorphous.", "method": "Plane-wave PAW DFT in our DFT code. rev-vdW-DF2 made the structures and vibrations, from starts that learned potentials proposed, and r²SCAN+rVV10, optB88-vdW and RPBE are single points on those structures. optB88-vdW is close kin to rev-vdW-DF2, so their agreement shows little. RPBE has no dispersion, so it binds large fragments too weakly, to the slab and to each other. A star marks what is adsorbed. Energies are electronic, with no zero-point energy unless they say so. PET-MAD ran with D3 dispersion. The slab is Rh48Si48, with its lowest 48 atoms held, in a cell of 1.58 nm² by 27.5 Å, with a dipole correction. Its k-mesh is 2×2 shifted for structures and 2×2 shifted for energies, which are extrapolated from a Gaussian smearing of 0.2 eV. Each energy had a search for lower electronic states. rev-vdW-DF2's also tested for a magnet, and the other methods have spin only where it found one. In a bond or a structure the slab's atoms are marked (s) and the layer's (l), and z is from the slab's highest atom under the layer alone. Atoms count as bonded within 1.22 times the sum of their covalent radii plus 0.1 Å, and hollows of different stacking aren't told apart. Wavenumbers are with the slab held still, so by the reduced mass the stretch of a bond to one of its atoms is too low, by up to about half where that atom is much the lighter. The layer is held still too, so the stretch of a heavy atom's bond to one of its light atoms can be several times too low. The layer's copies are spectators, and whatever the equation names is added to them. Every structure has that same count, which stay whole on the slab but are arranged anew, and its energy is taken against the layer alone, as its own search arranged it, which needn't be the lowest way. What is added can squeeze the spectators into the rest of a small cell, which can cost more than on a wide face at this coverage. Only a metal atom that is added, bare or in a complex, may bond to spectators, and not if one of its ligands is their like. Any other bond to one counts as another species, and so as another step. Whether such a layer would form, or last at a process's temperature, isn't tested here. Each reactant and product is at its lowest found, in a cell of its own with the whole layer. But SiH2I2* was sought by landing the free molecule, so a lower form may lie behind a barrier. A path may pass through such a form, and the values still count from the given one.", "the_layer_alone_in_rev-vdW-DF2": {"copies_by_their_bonds": {"P to 1 Rh": 7}}, "search": "The learned potential PET-MAD began 18 scans and 40 guesses with the bonds half made, tried tops in 64 further arrangements of the spectators, and refined the lowest. DFT tried 1 of its lowest paths, and a lower one may exist. Moves between sites, of the spectators too, are taken to be faster than the step.", "known_errors": ["Against 15 barriers of small molecules on Ru, Rh, Ir and NiAl, derived from measurements (three are those of functionals that match molecular beams, one of them RPBE), the mean absolute error was 0.41 eV (46% of the mean size) in rev-vdW-DF2, 0.50 (55%) in r²SCAN+rVV10, 0.35 (39%) in optB88-vdW and 0.16 (18%) in RPBE. On average rev-vdW-DF2 put the 7 from the gas 0.56 eV (77%) too low, the 5 splittings on the surface 0.29 eV (31%) too low and the 3 recombinations 0.28 eV (22%) too high. In rev-vdW-DF2, 29 differences between them of over 0.2 eV (0.87 on average) were 58% off, and 86% had the right sign. So rev-vdW-DF2 missed our pass mark (0.2 eV and 25%, with differences under 50% off and 85% right in sign). RPBE met it. Trends between faces are barely tested. No measured case had a halogen, a precursor or a large ligand, or was on Mo or a silicide.", "That check is of clean faces. Among spectators only two values were checked, water's binding among O on Ru and CO's barrier to burning among O on Rh (with 0.44 of a layer, against the measured 0.5), and the mean absolute error was 0.18 eV (20% of the mean size) in rev-vdW-DF2, 0.33 (37%) in r²SCAN+rVV10, 0.18 (21%) in optB88-vdW and 0.27 (30%) in RPBE. These are too few for a pass.", "A lower arrangement may exist. A fragment that is no step's reactant has seldom had such a start.", "Of 161 random states and tops on covered faces, a search twice as long from another seed found one lower by over 0.1 eV for 29 (18%), by 1.12 eV at most, and only a higher one for 25. It found one for 1 of the 2 that had none.", "In 14 random cases with no spin in the narrower cells, VASP's r²SCAN+rVV10 gave the saddles' heights over their two ends within 0.008 eV of this program's on average (1.0% of their mean size), and 0.04 eV at worst."], "outcome": "The top is a saddle that was converged on DFT's forces, with a negative curvature along its mode. DFT relaxations from its two sides gave the structures before and after it. Those could stop at 0.05 eV/Å, so either may be a shelf and no true minimum.", "top_above_the_reactants_eV": {"covered": {"rev-vdW-DF2": 0.85, "r²SCAN+rVV10": 0.63, "optB88-vdW": 0.9, "RPBE": 2.14, "range": "1.51 eV, 134% of their mean size (0.27 eV without RPBE)"}, "clean": {"rev-vdW-DF2": 0.04, "r²SCAN+rVV10": 0.05, "optB88-vdW": 0.07, "RPBE": -0.05}}, "top_above_the_free_molecule_eV": {"covered": {"rev-vdW-DF2": 0.49, "r²SCAN+rVV10": 0.2, "optB88-vdW": 0.37, "RPBE": 2.37, "range": "2.17 eV, 253% of their mean size (0.29 eV without RPBE)", "signs": "agree"}, "clean": {"rev-vdW-DF2": -0.73, "r²SCAN+rVV10": -0.78, "optB88-vdW": -0.76, "RPBE": 0.23}}, "top_above_the_products_eV": {"covered": {"rev-vdW-DF2": 1.01, "r²SCAN+rVV10": 1.06, "optB88-vdW": 0.99, "RPBE": 0.93, "range": "0.13 eV, 13% of their mean size (0.07 eV without RPBE)"}, "clean": {"rev-vdW-DF2": 1.45, "r²SCAN+rVV10": 1.61, "optB88-vdW": 1.38, "RPBE": 1.27}}, "reaction_energy_eV": {"covered": {"rev-vdW-DF2": -0.16, "r²SCAN+rVV10": -0.43, "optB88-vdW": -0.08, "RPBE": 1.21, "range": "1.64 eV, 349% of their mean size (0.35 eV without RPBE)", "signs": "differ, but only by RPBE's"}, "clean": {"rev-vdW-DF2": -1.41, "r²SCAN+rVV10": -1.56, "optB88-vdW": -1.31, "RPBE": -1.32}}, "rise_of_the_top_from_the_clean_face_eV": {"rev-vdW-DF2": 1.21, "r²SCAN+rVV10": 0.98, "optB88-vdW": 1.13, "RPBE": 2.14, "range": "1.16 eV, 85% of their mean size (0.23 eV without RPBE)", "signs": "agree"}, "rates": {"about": "By transition-state theory, at kT/h over the highest in free energy of the top and the two sides, with no tunnelling, diffusion or count of equivalent paths. Where two fragments meet, a constant is per site, and is to be multiplied by both coverages. The adsorbate's atoms vibrate harmonically on a rigid slab, with imaginary modes and those under 50 cm⁻¹ raised to that, which understates the entropy of what is loosely bound. They leave out the layer's own vibrations and the entropy of its arrangements.", "°C": [200, 300, 400], "forward": {"rev-vdW-DF2_zero_point_change_to_the_top_eV": -0.04, "rev-vdW-DF2_prefactor_over_the_top_at_300_°C_per_s": "6.6e+11", "log10_rate_constant_per_s": {"rev-vdW-DF2": [3.2, 4.7, 5.8], "r²SCAN+rVV10": [5.6, 6.7, 7.4], "optB88-vdW": [2.6, 4.2, 5.4], "RPBE": [-10.6, -6.7, -3.9], "range": [16.2, 13.4, 11.3], "range_without_RPBE": [3.0, 2.5, 2.0]}}, "backward": {"rev-vdW-DF2_zero_point_change_to_the_top_eV": -0.04, "rev-vdW-DF2_prefactor_over_the_top_at_300_°C_per_s": "6.2e+12", "log10_rate_constant_per_s": {"rev-vdW-DF2": [2.4, 4.2, 5.5], "r²SCAN+rVV10": [1.9, 3.8, 5.2], "optB88-vdW": [2.6, 4.4, 5.7], "RPBE": [3.2, 4.9, 6.1], "range": [1.3, 1.1, 0.9], "range_without_RPBE": [0.7, 0.6, 0.5]}}, "from_the_gas": {"about": "Of an ideal gas that is trapped at every collision, and then either leaves or takes this step, on 15 sites a nm². It assumes a free way to where the path begins, which may be a ready hole in the layer, so the real chance may be orders of magnitude lower.", "collisions_per_site_and_s_at_10_Pa": [4800.0, 4400.0, 4000.0], "log10_chance_per_collision_if_the_way_in_is_free": {"rev-vdW-DF2": [-10.5, -9.5, -8.7], "r²SCAN+rVV10": [-7.5, -7.0, -6.6], "optB88-vdW": [-9.3, -8.5, -7.8], "RPBE": [-30.6, -26.1, -22.8], "range": [23.1, 19.1, 16.2], "range_without_RPBE": [3.0, 2.5, 2.1]}}}, "in_rev-vdW-DF2": {"apart": {"SiH2I2*": "it lies clear of the slab", "H*": "H to 1 Si", "SiHI2*": "I to 1 Rh; Si to 1 Si"}, "along_the_path": {"before": {"eV_against_the_top_on_the_structures_mesh": -0.85, "parting_Si2–H3_Å": 1.49, "bonded": "it lies clear of the slab"}, "top": {"eV_against_the_top_on_the_structures_mesh": 0.0, "parting_Si2–H3_Å": 1.65, "bonded": "Si to 1 Rh; H to 1 Rh"}, "after": {"eV_against_the_top_on_the_structures_mesh": -0.41, "parting_Si2–H3_Å": 2.44, "bonded": "Si to 1 Rh; H to 2 Rh; I to 1 Si"}}, "at_the_top": {"bonds_to_the_slab_Å": {"Si2–Rh(s)": [2.79], "H3–Rh(s)": [1.73]}, "own_bonds_Å": {"I1–Si2": 2.45, "Si2–H3": 1.65, "Si2–H4": 1.48, "Si2–I5": 2.48}, "bader_charge_e": 0.11, "bader_charges_e": {"I1": -0.41, "Si2": 1.99, "H3": -0.45, "H4": -0.62, "I5": -0.4}, "work_function_eV": {"the_layer_alone": 5.37, "with_it": 5.31}, "wavenumbers_cm-1": "70i 34 48 54 71 84 157 261 352 386 681 692 1103 1488 2213", "to_the_nearest_spectators_Å": ["I1–F(l) 3.09", "I5–F(l) 3.09", "I5–F(l) 3.22"], "structure_Å": "I1 0.00 0.00 4.08; Si2 0.94 -1.57 2.45; H3 1.87 -1.22 1.14; H4 0.01 -2.72 2.33; I5 2.91 -2.42 3.68; Rh(s) 0.91 -0.70 -0.19; F(l) -0.94 2.42 2.41; F(l) 1.54 -5.14 3.12; F(l) 5.23 -0.42 2.70"}}, "notes": ["SiH2I2* is bound differently on the clean face (I to 1 Rh), so the two faces' values are of unlike states.", "On the clean face, the saddle's mode hardly changes the reacting Si–H distance, so it's mainly another motion, such as a turn, a slide or an approach to the slab.", "The two faces' tops are bound in unlike ways, so their difference includes a change of path.", "Where a top lies below the reactants or the products, the barrier is only the rise to the higher of those.", "In RPBE the reactant lies above the free molecule at this structure, so barriers and rates from that state mean little there."], "doubts": ["Some of these results are doubtful; see the notes after them."], "notes_on_the_results": {"doubts": ["In rev-vdW-DF2 1 of 5 starts of SiH2I2* on the clean face didn't stay as they were. The lowest of those became SiHI2* + H*, 0.65 eV below the given state, which may be short-lived.", "On PET-MAD 15 of 112 starts of SiH2I2* on the clean face broke up, so it may split as it lands. Its state is only the lowest that stayed whole.", "In rev-vdW-DF2 3 of 5 starts of SiHI2* on the clean face didn't stay as they were. The lowest of those became SiHI* + I*, 0.43 eV below the given state, which may be short-lived."]}, "run_times": ["a search for a fragment's layers with the learned potential PET-MAD (144 atoms): 4,945 s on 16 vCPUs (AMD EPYC).", "anneals by molecular dynamics, and relaxations with a learned potential, and not DFT (124 atoms): 67 s on one shared H100.", "relaxations with a learned potential, and not DFT (124 atoms): 1 s on one shared H100.", "rev-vdW-DF2 relaxation of a slab in our DFT code, 5 runs (124 atoms): 134 to 587 s each on 16 vCPUs (AMD EPYC, Intel Xeon).", "rev-vdW-DF2 single point on a slab in our DFT code, with a search for lower electronic states, 4 runs (124 to 129 atoms): 41 to 1,099 s each on 16 vCPUs (AMD EPYC, Intel Xeon).", "a search for a fragment's poses with the learned potential PET-MAD (101 atoms): 701 s on 16 vCPUs (AMD EPYC).", "a search for a step's saddles with the learned potential PET-MAD, 2 runs (101 to 129 atoms): 1,677 to 2,043 s each on 16 vCPUs (AMD EPYC).", "a search for a fragment's poses among spectators with the learned potential PET-MAD (129 atoms): 437 s on 16 vCPUs (AMD EPYC).", "rev-vdW-DF2 search for a saddle and its ends in our DFT code, with the learned potential PET-MAD choosing the steps (129 atoms): 1,294 s on 16 vCPUs (Intel Xeon).", "r²SCAN+rVV10 single point on a slab in our DFT code, with a search for lower electronic states, 2 runs (124 to 129 atoms): 230 to 258 s each on 16 vCPUs (AMD EPYC, Intel Xeon).", "optB88-vdW single point on a slab in our DFT code, with a search for lower electronic states, 2 runs (124 to 129 atoms): 46 to 145 s each on 16 vCPUs (AMD EPYC, Intel Xeon).", "RPBE single point on a slab in our DFT code, with a search for lower electronic states, 2 runs (124 to 129 atoms): 58 to 73 s each on 16 vCPUs (AMD EPYC, Intel Xeon).", "rev-vdW-DF2 force constants of an adsorbate by finite differences in our DFT code (129 atoms): 999 s on 16 vCPUs (Intel Xeon)."]}